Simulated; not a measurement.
{"formula": "CaCeF6", "space_group": "Fm-3m", "property": "Bader charges", "method": {"name": "r²SCAN, with Bader's analysis of the density", "program": "our DFT code", "known_error": "In our tests on over 100 crystals, our DFT code's and VASP's mean charges of an element differed by 0.01 e in the median, and by about 0.3 e at most, in perchlorates, where our DFT code's match a calculation with all the electrons."}, "notes": ["A Bader charge is not an oxidation state: in a salt it's usually smaller, and in an alloy it also counts how the atoms share the space.", "Our own script averages the atoms' charges, and gives any maximum of the density on a bond between two like atoms of a non-metal or metalloid to those atoms.", "The remaining notes are on the crystal's structure and ground state.", "The gap of a halide in r²SCAN is typically 25 to 35% too narrow, by our tests."], "values": {"mean_charges_e": {"Ca": 1.72, "Ce": 2.68, "F": -0.73}, "mean_basin_volumes_Å3": {"Ca": 12.0, "Ce": 15.9, "F": 18.4}}, "structure": {"cell": {"a": 8.839}, "sites": [["Ca", "4a", 0, 0, 0], ["Ce", "4b", 0.5, 0.5, 0.5], ["F", "24e", 0.255, 0, 0]], "relaxed_in": "r²SCAN", "starting_structure": "a calculated one, made by putting other elements into a structure from the Materials Project or the Crystallography Open Database and relaxing it with the learned potential PET-OMat"}, "ground_state": {"method": "r²SCAN", "program": "our DFT code", "energy_above_hull_meV_per_atom": 49, "magnetic_order": "none"}, "notes_on_the_results": {"notes": ["The basins leave out 20% of the cell, where the density is under 0.001 electrons per bohr³."]}, "run_times": {"this_property": ["Our DFT code, r²SCAN single point with Bader charges (8 atoms, 6×6×6 k-mesh): 18 s on 4 vCPUs (Intel Xeon)."]}}